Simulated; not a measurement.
{"kind": "the pinning of a ferroelectric domain wall by a point defect", "material": "AlN", "phase": "wurtzite (P6₃mc), whose non-polar parent has flat hexagonal layers. That phase is assumed, and needn't be the stable one, nor switch in practice", "condition": "a bulk crystal strained across its polar axis, by −2% in both directions, with c relaxed, as in a film", "wall": "180° wall on (21-30), an IDB* with a kink every 2½ cells, whose step moves those kinks", "defect": "Hf in place of Al, with a charge of +1", "site": "at (0.333, 0.667, 0) of the non-polar parent's cell", "method": "Plane-wave PAW DFT at 0 K, with no applied field and no zero-point energy, in our DFT code, whose builds are named with the runs below. The main method is r²SCAN+rVV10, on whose forces the structures were relaxed. The periodic cell has 216 sites and two walls, and is 27 Å long. Its vectors are held at the clean cell's, midway through a step. The defect repeats every 8.0 Å along the wall, one to 81 Å², and every energy is for that area. A uniform background balances its charge, with no correction. Its images make a charged sheet, whose field can attract a wall that is more polarisable than a domain. One wall was put at 8 places, 1.0 Å apart. At each, the defect began on its own site, wherever the switching had carried that, and its diffusion wasn't searched. Deep in a domain the defect lies 8.3 Å or more from either wall. Each time DFT relaxed it, the learned potential PET-MAD then relaxed 11 shaken copies, and DFT tried the lowest other forms that it found, and those from the wall's other places, if any. A wall's stated distance leaves out any slide or lean of under a fifth of a step. At its lowest place, the host's moves and any empty site count from a clean cell whose wall lies only about there, which can shift them by 0.1 Å or more. A climbing elastic band joins each place to the next. It began on the clean wall's path, and on another too where PET-MAD found a lower one from other orders of the moving rows. The values in r²SCAN, PBEsol, LDA and HSE06 are single points on the main method's structures, stretched to each one's own lattice, which tend to agree better than separate relaxations would. VASP 6.6.1 repeated the main method's points, with its own PAW potentials at 600 eV, and a roughly converged run put another spin state of one structure 4.8 eV higher. Our DFT code's energies are on a shifted 2×2×1 k-mesh, at a cutoff of 540 eV (510 in HSE06). Its search for lower electronic states was on for each of those points, which were closed shells, without spin.", "numerical_checks": "For 55 cases in AlN, GaN and ZnO, a cell of 1.5 or 2 times the area, with longer columns, changed 54 bindings by 0.012 eV on average (7% of their mean size, and 0.15 eV at most, though some under 0.04 eV rose by half or more), and one by 0.22 eV, or 46% (GaN's N vacancy with a charge of +3, which took another form in the wider cell). But the barrier through the defect, less the clean wall's, fell in 46 of the 47 that have one, on average by about 100% of its mean size, and in nine enough to change its sign. For three defects in PbTiO₃, at 2.25 times the area, those two changes were 27% and 87%. For six at HfO₂'s Pbca wall, at twice the area, they were 7% and 104%, and for a charged vacancy the second changed sign. At another of HfO₂'s (010) walls three bindings fell by 8 to 38%, most for a charged vacancy that had held the wall partway through a step. So barriers, and such bindings, hold only for the cell that is named. Other walls of fluorites, and the niobates, hadn't been compared so. In 16 cases VASP's bindings on the same structures differed by 4% on average. Three times as many shaken copies changed none of 15 defects in AlN, HfO₂ and PbTiO₃ by over 1 meV, but shakes can miss a lower form altogether. Only fluorites can have had such starts, and the method says if they did. ", "series": ["The 180° wall on (21-30), an IDB* with a kink every 2½ cells, whose step moves those kinks, in AlN, a bulk crystal strained across its polar axis, by −2% in both directions, with c relaxed, as in a film, with a defect at (0.333, 0.667, 0) of the non-polar parent's cell, in a supercell of 216 sites, changing the defect", "The 180° wall on (21-30), an IDB* with a kink every 2½ cells, whose step moves those kinks, in AlN, with Hf in place of Al, with a charge of +1, at (0.333, 0.667, 0) of the non-polar parent's cell, changing the biaxial strain"], "lab_check": "No measured barrier or binding energy was found, nor any directly measured wall energy, so those are unchecked. The main method met five of six marks on walls' structure and gap, which were set beforehand. At GaN's (10-10) wall one domain's Ga layers lie 7.5 pm along c from the other's N layers, against a measured 8 ± 1 (7% less), and the wall expands by 4.7 pm, against 0 ± 4, which is the miss (1.7% of the planes' spacing; Labat et al., doi:10.1021/acsnano.5b03857). That plane is lower than (11-20), as is seen. The gap there is unchanged within 0.4%, where luminescence suggests a fall of 0.55% (arXiv:1607.04036). That met its mark only barely, so small changes of a gap shouldn't be trusted. In GaN with 31% Sc, the steps between facing columns are 2% larger for the metals, and 15% smaller for N, than those imaged in a film that its authors modelled at that share (arXiv:2312.08645).", "frame": "The wall lies in the xy plane, with the domain A above it and B below, and a step moves it upwards, so that B grows. From the non-polar parent, A's cations are shifted against its anions towards +x, and B's towards −x, and at a 90° wall both towards +z as well. A row is a line of atoms along x.", "meanings": "The binding energy is how far the lowest of the wall's places lies below the defect deep in the domain that it prefers. It's about zero or negative for a defect that repels the wall. The highest climb is the largest rise from any place to a later one as the wall passes, where steps beyond those calculated are taken to have the clean barrier.", "binding_energy_eV": {"r²SCAN+rVV10": 0.014, "r²SCAN": 0.015, "PBEsol": 0.025, "LDA": 0.022, "HSE06": 0.022, "r²SCAN+rVV10 in VASP": 0.012}, "energy_deep_in_B_less_that_deep_in_A_eV": {"r²SCAN+rVV10": 0.0, "r²SCAN": 0.0, "PBEsol": 0.0, "LDA": 0.0, "HSE06": 0.0, "r²SCAN+rVV10 in VASP": -0.001}, "clean_wall's_barrier_eV": {"r²SCAN+rVV10": 1.251, "r²SCAN": 1.248, "PBEsol": 1.161, "LDA": 1.209, "HSE06": 1.235, "r²SCAN+rVV10 in VASP": 1.267}, "barrier_of_the_step_through_the_defect_upwards_and_downwards_eV": {"r²SCAN+rVV10": [0.967, 0.98], "r²SCAN": [0.972, 0.984], "PBEsol": [0.899, 0.911], "LDA": [0.934, 0.946], "HSE06": [0.944, 0.958], "r²SCAN+rVV10 in VASP": [0.977, 0.989]}, "highest_climb_to_pass_the_defect_upwards_and_downwards_eV": {"r²SCAN+rVV10": [1.368, 1.377], "r²SCAN": [1.371, 1.38], "PBEsol": [1.247, 1.272], "LDA": [1.299, 1.321], "HSE06": [1.334, 1.354], "r²SCAN+rVV10 in VASP": [1.38, 1.386]}, "agreement": "The methods agree on the sign of the defect's binding energy to the wall, and span 44% of the largest value. The methods agree on the sign of the barrier of the step through the defect, as the mean of its two directions, less the clean wall's, and span 10% of the largest value. The methods agree on the sign of the highest climb to pass the defect, in the harder direction, less the clean wall's barrier, and span 16% of the largest value.", "as_the_wall_passes": {"states": ["defect deep in A", "wall 3.3 Å below the defect", "top of band 1", "wall 2.3 Å below the defect", "top of band 2", "wall 1.3 Å below the defect", "top of band 3", "wall 0.3 Å below the defect", "top of band 4", "wall 0.7 Å above the defect", "top of band 5", "wall 1.7 Å above the defect", "top of band 6", "wall 2.7 Å above the defect", "top of band 7", "wall 3.7 Å above the defect", "defect deep in B"], "energies_eV": {"r²SCAN+rVV10": [0.0, -0.005, 1.294, 0.027, 1.268, 0.104, 1.364, 0.09, 1.057, 0.077, 1.201, -0.014, 1.291, 0.021, 1.244, -0.01, 0.0], "r²SCAN": [0.0, -0.005, 1.29, 0.025, 1.263, 0.109, 1.366, 0.095, 1.067, 0.083, 1.197, -0.015, 1.287, 0.02, 1.24, -0.01, 0.0], "PBEsol": [0.0, 0.0, 1.202, 0.018, 1.17, 0.081, 1.247, 0.059, 0.958, 0.047, 1.098, -0.025, 1.188, 0.012, 1.154, -0.006, 0.0], "LDA": [0.0, -0.001, 1.251, 0.021, 1.218, 0.085, 1.299, 0.064, 0.998, 0.052, 1.148, -0.022, 1.239, 0.015, 1.201, -0.006, 0.0], "HSE06": [0.0, -0.003, 1.273, 0.022, 1.241, 0.089, 1.332, 0.072, 1.017, 0.059, 1.169, -0.022, 1.266, 0.016, 1.222, -0.008, 0.0], "r²SCAN+rVV10 in VASP": [0.0, -0.006, 1.305, 0.027, 1.281, 0.1, 1.374, 0.088, 1.065, 0.076, 1.214, -0.013, 1.305, 0.021, 1.255, -0.011, -0.001]}}, "in_r²SCAN+rVV10": {"clean_wall_energy_mJ_per_m2": 322, "single_domain": {"lattice_Å": {"a": 3.042, "c": 5.026}, "tensile_stress_GPa": {"a": -10.6, "c": 0.0}, "change_of_polarisation_as_the_wall_passes_by_Berry_phases_µC_per_cm2": 289.3}, "deep_in_A": {"Hf in place of Al": {"distances_to_the_nearest_counter_ions_Å": [2.0, 2.0, 2.0, 2.04, 3.05], "Bader_charge": 2.32}, "furthest_move_of_a_host_atom": "N, by 0.15 Å"}, "deep_in_B": {"Hf in place of Al": {"distances_to_the_nearest_counter_ions_Å": [2.0, 2.0, 2.0, 2.03, 3.05], "Bader_charge": 2.32}, "furthest_move_of_a_host_atom": "N, by 0.15 Å"}, "at_the_lowest_of_the_wall's_places": {"Hf in place of Al": {"distances_to_the_nearest_counter_ions_Å": [1.98, 1.99, 2.01, 2.03, 3.07], "Bader_charge": 2.33}, "furthest_move_of_a_host_atom": "N, by 0.16 Å"}}, "from_the_last_filled_level_to_the_first_empty_one_on_the_k-mesh_deep_in_A_deep_in_B_and_at_the_lowest_place_eV": {"about": "The charged sheet bends the bands across this cell, which can narrow these by 1 eV or more, and in a squat cell its images can widen them. So they're neither the crystal's gap nor a lone defect's level.", "r²SCAN+rVV10": [4.63, 4.62, 4.65], "HSE06": [5.45, 5.45, 5.46], "with_the_walls_and_no_defect": {"r²SCAN+rVV10": 5.92, "HSE06": 6.68}}, "structure_in_r²SCAN+rVV10": {"about": "The atoms within 3.9 Å of the defect at the lowest of the wall's places, in Å from it.", "atoms": ["Hf 0.000 0.000 0.000", "N 0.653 1.850 0.297", "N 0.663 -1.258 1.389", "N 0.646 -0.610 -1.802", "N -2.029 -0.011 -0.024", "Al -0.006 -2.912 0.971", "N 3.069 -0.010 -0.020", "Al -0.027 2.922 -1.052", "Al -0.027 -2.331 -2.078", "Al 2.577 1.752 0.290", "Al 2.543 -0.593 -1.729", "Al -2.596 1.736 0.264", "Al 2.574 -1.198 1.329", "Al -2.590 -1.206 1.300", "Al -0.024 0.583 -3.085", "Al -2.590 -0.596 -1.729", "Al 0.750 2.334 2.091", "Al 0.750 -0.585 3.119", "N 0.088 1.125 3.317", "N 0.603 -3.420 -0.702", "N -1.908 -2.867 0.947", "N 0.597 2.295 -2.686", "N -1.906 2.865 -1.026", "N -1.912 0.563 -3.012", "N -1.913 -2.304 -2.024", "N -2.434 2.284 2.015"]}, "run_times": ["r²SCAN+rVV10 relaxation of the unit cell in our DFT code, with starts or steps proposed by the learned potential PET-MAD, and its Berry phases, 2 runs (4 atoms): 26 to 32 s each on 8 vCPUs (AMD EPYC).", "r²SCAN+rVV10 relaxations and elastic bands of a clean wall in our DFT code, with starts or steps proposed by the learned potential PET-MAD (108 atoms): 1,051 s on 8 vCPUs (AMD EPYC).", "r²SCAN+rVV10 single points in our DFT code, with a search for lower electronic states (108 atoms): 88 s on 8 vCPUs (AMD EPYC).", "r²SCAN+rVV10 relaxations and elastic bands of the clean wall in the defect's cell, in our DFT code, with starts or steps proposed by the learned potential PET-MAD (216 atoms): 2,260 s on 16 vCPUs (AMD EPYC).", "r²SCAN+rVV10 relaxations of the defect with the wall at one place, in our DFT code, with starts or steps proposed by the learned potential PET-MAD, 10 runs (216 atoms): 112 to 905 s each on 16 vCPUs (AMD EPYC, Intel Xeon).", "r²SCAN+rVV10 relaxations in our DFT code, where the defect's forms at the wall's places differed, from each other's: 16 s on 16 vCPUs (Intel Xeon).", "r²SCAN+rVV10 elastic bands of one step of the wall, in our DFT code, with starts or steps proposed by the learned potential PET-MAD, 7 runs (216 atoms): 531 to 3,193 s each on 16 vCPUs (AMD EPYC, Intel Xeon).", "r²SCAN+rVV10 single points in our DFT code, with a search for lower electronic states, 2 runs (216 atoms): 240 to 2,310 s each on 16 vCPUs (AMD EPYC, AMD EPYC 9755).", "r²SCAN relaxation of the unit cell in our DFT code, with starts or steps proposed by the learned potential PET-MAD, and its Berry phases, 2 runs (4 atoms): 22 to 27 s each on 8 vCPUs (AMD EPYC).", "r²SCAN single points in our DFT code, with a search for lower electronic states, 2 runs (216 atoms): 301 to 1,942 s each on 16 vCPUs (AMD EPYC 9755, Intel Xeon).", "PBEsol relaxation of the unit cell in our DFT code, with starts or steps proposed by the learned potential PET-MAD, and its Berry phases, 2 runs (4 atoms): 20 to 27 s each on 8 vCPUs (AMD EPYC).", "PBEsol single points in our DFT code, with a search for lower electronic states, 2 runs (216 atoms): 172 to 293 s each on 16 vCPUs (AMD EPYC, AMD EPYC 9R45).", "LDA relaxation of the unit cell in our DFT code, with starts or steps proposed by the learned potential PET-MAD, and its Berry phases, 2 runs (4 atoms): 17 to 25 s each on 8 vCPUs (AMD EPYC).", "LDA single points in our DFT code, with a search for lower electronic states, 2 runs (216 atoms): 240 to 346 s each on 16 vCPUs (AMD EPYC, AMD EPYC 9R45).", "HSE06 relaxation of the unit cell in our DFT code, with starts or steps proposed by the learned potential PET-MAD, 2 runs (4 atoms): 19 to 24 s each on 8 vCPUs (AMD EPYC).", "HSE06 single points in our DFT code, with a search for lower electronic states (216 atoms): 5,273 s on 16 vCPUs (Intel Xeon).", "HSE06 single points in our DFT code, with a search for lower electronic states (216 atoms): 190 s on one H100."]}